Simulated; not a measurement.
{"formula": "La2Fe2In", "space_group": "Immm", "property": "altermagnetism and spin splitting", "method": {"name": "r²SCAN", "program": "dft", "known_error": "Its classing of a given order agreed with a second analysis for all 137 antiferromagnets in our tests, so it is as sure as the calculated order and structure."}, "notes": ["These values belong to the calculated collinear order, which may well not be the real one, and another order would have others.", "The remaining notes are on the crystal's structure and ground state.", "r²SCAN puts the magnetic metals Cr, Fe and Co too low in energy beside many of their compounds, so one that has been made can seem unstable, most of all where that element is among its competing phases.", "r²SCAN can give a metal moments that are too large, or that the real one lacks, and can choose the wrong order."], "caution": "The crystal's structure or ground state is in some doubt; see the notes after the results.", "structure": {"cell": {"a": 4.487, "b": 5.752, "c": 9.386}, "sites": [["La", "4i", 0, 0, 0.3004], ["Fe", "4g", 0, 0.2829, 0], ["In", "2b", 0, 0.5, 0.5]], "relaxed_in": "r²SCAN", "starting_structure": "a guess, made by putting other elements into a known structure and scaling its cell"}, "values": {"is_altermagnet": false, "largest_spin_moment_within_a_sphere_μB": 2.81}, "ground_state": {"method": "r²SCAN", "program": "dft", "energy_above_hull_meV_per_atom": 267, "magnetic_order": "antiferromagnetic"}, "notes_on_the_results": {"notes": ["In the calculated order, spins are parallel out to 2.50 Å, and opposed in all of the Fe–Fe pairs at 3.25 Å and in all at 4.49 Å. The real crystal's pattern can be another.", "It isn't an altermagnet, since a translation takes one spin's atoms to the other's, which makes the two spins' bands the same at every k-point. None of the orders that were searched is one.", "The remaining notes are on the crystal's structure and ground state.", "Another structure of this formula, one built by analogy with a form of La₂Ni₂In, in space group Pbam, lies 23 meV per atom below the crystal.", "In its magnetic order, a distortion strains the crystal by up to 0.6%, which is averaged out in the structure that is given."]}}